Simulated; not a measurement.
{"formula": "Ra2InRuO6", "space_group": "Fm-3m", "property": "relaxed structure and formation energy", "method": {"name": "r²SCAN", "program": "dft", "known_error": "On oxides and halides in our tests, it missed measured formation enthalpies by 0.07 eV per atom and volumes by 1% on average."}, "notes": ["A learned potential took the relaxation's first steps, and DFT finished it. No distortion of lower symmetry was looked for, except any that an order of spins or orbitals brings, so the crystal may be unstable against one.", "The values with spin–orbit coupling rest on a further run, with no atom moved and the spins started along c. All the others leave it out.", "The hull is built from a list of measured and predicted phases of these elements, in the same method. Most of those were relaxed by a learned potential and then loosely by DFT, which in a few left the potential's cell as it was.", "In our tests the cohesive energies of 22 transition metals missed by 0.4 eV per atom on average, and a compound carries its elements' errors in proportion.", "The formation energy is relative to bcc Ra, tetragonal In, hcp Ru and O₂ molecules.", "Nearly all the compounds of Ra from which the hull is built are copies of like elements' compounds, so a missing competing phase is likelier than usual.", "Radium has no stable isotope, so this crystal is radioactive.", "Its gap is called direct or indirect in the zone of the magnetic cell, which is twice as large as the crystal's primitive cell and folds its bands.", "The magnetic orders were compared without spin–orbit coupling, which is strong on Ru, and can change which is lowest.", "r²SCAN can choose the wrong magnetic order, or give one to a crystal that really has none."], "caution": "Some of these results are doubtful; see the notes after them.", "values": {"formation_energy_eV_per_atom": -2.126, "energy_above_hull_meV_per_atom": 0, "cohesive_energy_eV_per_atom": 4.99, "band_gap_eV": 1.29, "gap_is_direct": false, "least_direct_gap_eV": 1.3, "density_g_per_cm3": 8.83, "volume_Å3_per_atom": 14.36, "magnetic_order": "antiferromagnetic", "kind_of_order_is_decided_in_this_method": true, "net_moment_μB_per_formula_unit": 0.0, "formation_energy_with_spin_orbit_eV_per_atom": -2.125, "band_gap_with_spin_orbit_eV": 1.26, "dimensions_of_bonding": 3, "is_polar": false, "nearest_neighbours_Å": {"Ru–O": 1.98, "In–O": 2.18, "Ra–O": 2.94}, "neighbours": {"Ra": "12 O at 2.94 Å [RaO₁₂ cuboctahedron]", "In": "6 O at 2.18 Å [InO₆ octahedron]", "Ru": "6 O at 1.98 Å [RuO₆ octahedron]", "O": "1 Ru at 1.98 Å, 1 In at 2.18 Å (Ru–O–In 180°) and 4 Ra at 2.94 Å"}, "shortest_distances_of_other_pairs_Å": {"Ra–In": 3.6, "Ra–Ru": 3.6}, "lowest_mixture_of_other_formulas": [{"formula": "Ra3InRu2O9", "space_group": "P6_3/mmc", "share_of_atoms": 0.5, "formation_energy_eV_per_atom": -2.093, "structure_is_by_analogy": true}, {"formula": "Ra5Ru2O9(O2)", "space_group": "C2/c", "share_of_atoms": 0.3, "formation_energy_eV_per_atom": -2.17, "structure_is_by_analogy": true}, {"formula": "RaIn2O4", "space_group": "P2_1/m", "share_of_atoms": 0.117, "formation_energy_eV_per_atom": -2.111, "structure_is_by_analogy": true}, {"formula": "In2O3", "space_group": "Ia-3", "share_of_atoms": 0.083, "formation_energy_eV_per_atom": -1.851, "structure_is_from": "the Materials Project"}], "energy_above_that_mixture_meV_per_atom": -28}, "structure": {"cell": {"a": 8.313}, "sites": [["Ra", "8c", 0.25, 0.25, 0.25], ["In", "4a", 0, 0, 0], ["Ru", "4b", 0.5, 0.5, 0.5], ["O", "24e", 0.2621, 0, 0]], "relaxed_in": "r²SCAN", "before_relaxation": {"source": "a guess, made by putting other elements into another crystal's structure, with its cell estimated from like compounds, by learned potentials and a fit to DFT's volumes", "space_group": "Fm-3m", "cell": {"a": 8.331}, "sites": [["Ra", "8c", 0.25, 0.25, 0.25], ["In", "4a", 0, 0, 0], ["Ru", "4b", 0.5, 0.5, 0.5], ["O", "24e", 0.2603, 0, 0]]}}, "notes_on_the_results": {"notes": ["Through its 12 O, Ra shares faces with 6 Ra, 4 In and 4 Ru, and corners with 12 Ra. Through its 6 O, In shares faces with 8 Ra, and corners with 6 Ru. Through its 6 O, Ru shares faces with 8 Ra, and corners with 6 In.", "Another structure of this formula, one built by analogy with a form of Ba₂InRuO₆, in space group P-3m1, lies 3 meV per atom above the crystal, which counts as a tie, and its volume is about 4% larger.", "The relaxed crystal is itself among the listed phases, one built by analogy with a form of Ba₂InRuO₆.", "Without a U, the gap in r²SCAN of a compound with moments on an open d shell can be several times too narrow."]}, "run_times": {"relaxation_and_ground_state": ["The learned potential PET-MAD, first guess at the structure, which DFT may not use (10 atoms): 15 s on 4 vCPUs (AMD EPYC).", "r²SCAN single point, 7 runs: from 5 s (10 atoms, 4×4×4 k-mesh, light settings) to 45 s (20 atoms, 32 k-points, spin-polarised, light settings) on 4 vCPUs (Intel Xeon), summing to 3.1 min.", "r²SCAN single point (20 atoms, 150 k-points, spin-polarised): 23 s on 16 vCPUs (Intel Xeon).", "r²SCAN relaxation (10 atoms, 4×4×4 k-mesh, spin-polarised, 5 steps): 56 s on 4 vCPUs (Intel Xeon).", "r²SCAN single point with band energies, 3 runs (20 atoms, 150 k-points, spin-polarised): from 15 s (bands at 32 k-points) to 42 s (bands at 66 k-points) on 16 vCPUs, summing to 92 s.", "r²SCAN single point with band energies (20 atoms, 36 k-points, bands at 10 k-points, spin-polarised): 54 s on 4 vCPUs (Intel Xeon).", "r²SCAN+SOC single point with band energies (20 atoms, 36 k-points, bands at 10 k-points): 2.4 min on 16 vCPUs (Intel Xeon).", "Together these used 90 vCPU-minutes."]}}